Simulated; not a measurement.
{"material": "amorphous Ti₀.₆Y₀.₄O₁.₈ on GaN", "family": "amorphous insulators on GaN and silicon carbide", "design": {"channel": "GaN", "host": "Ti", "guest": "Y", "share": 0.4, "nitrogen": 0}, "what": "one periodic stack of amorphous Ti₀.₆Y₀.₄O₁.₈ and GaN(0001), with two interfaces", "formula": "Ga120Ti24Y16H18N120O81", "method": "Quenched from the melt with the learned potential PET-MAD, and partly relaxed in r²SCAN with the channel's inner planes held. The barriers use this stack's line-up, HSE06 edges for the channel, and dielectric-dependent PBE0 edges for the vibrating glass. The channel is two mirrored halves, whose backs are capped with hydrogen and face each other across a gap.", "check_against_measurements": {"summary": "Barriers for holes were compared with 18 photoemission values from three groups, mostly of simple oxides on GaN. A change of insulator within one group's values was 0.63 eV off, against 1.03 eV for predicting no change, but among the metal oxides alone it was hardly better than predicting no change. Barriers for electrons failed the same check (1.6 eV off, no better than no change), and oxynitrides, the interface's own dipole and the other properties are unchecked.", "properties": {"barrier for holes": {"bar": "missed, with an error in a change of 0.63 eV, where 0.5 was allowed and predicting no change gives 1.03", "least_change_taken_as_resolved": "0.65 eV"}}, "failed": {"barrier for electrons": "an error in a change of 1.63 eV, against a bar of 0.50 and 1.60 for predicting no change"}}, "known_limit": "Against 12 measured cases on GaN and SiC, ten of this method's conduction edges were within about 0.8 eV, as often high as low. MgO's was about 3 eV too low, and that of an oxide of Al and Ti 1.5 eV too high. So a change in the barrier for electrons between insulators was no better than predicting none.", "caveats": ["By our own rule, a cell is partly crystallised if its cations' strongest Bragg peak is over half a perfect crystal's. Glassy ones have 0.15 to 0.4 of it, and some lie between.", "The hybrid's gaps of these glasses can miss those of real films by about 2 eV either way. Silica's is 9.9 eV against a measured 8.9 (Afanas'ev and Stesmans, 2000), and MgO's barriers on GaN are 2.3 eV for holes and 0.1 for electrons, against a measured 1.2 and 2.8 (Supardan and colleagues, 2019)."], "against_photoemission": "This very pair wasn't compared. In the check's TiO₂ on GaN, the insulator's conduction edge over the channel's valence edge is 0.53 eV above one group's measured value, and the barrier for holes is 0.34 eV above one group's measured value. This design may miss by another amount.", "quench_ps": 13.8, "partly_crystallised": false, "strongest_bragg_peak_of_the_cations": 0.211, "barriers_ev": {"electrons": 1.058, "holes": 0.876}, "r2scan_gap_at_one_k_point_ev": 2.032, "largest_force_left_ev_angstrom": 0.381, "structure_from_learned_potential": {"lattice_angstrom": [[9.567, 5.524, 0.0], [-9.567, 5.524, 0.0], [0.0, 0.0, 46.022]], "sites_fractional": [["Ga", 0.0001, 0.5057, 0.6122], ["Ga", 0.168, 0.842, 0.6099], ["Ga", 0.9994, 0.0, 0.6025], ["Ga", 0.1664, 0.3369, 0.6089], ["Ga", 0.3325, 0.6708, 0.611], ["Ga", 0.3392, 0.173, 0.6071], ["Ga", 0.5004, 0.5034, 0.61], ["Ga", 0.6618, 0.8295, 0.6121], ["Ga", 0.5024, 0.0059, 0.6098], ["Ga", 0.6698, 0.3395, 0.6087], ["Ga", 0.8336, 0.6697, 0.6121], ["Ga", 0.8327, 0.1715, 0.6104], ["N", 0.1671, 0.672, 0.597], ["N", 0.3362, 0.005, 0.5951], ["N", 0.1668, 0.1694, 0.5952], ["N", 0.3322, 0.5032, 0.5959], ["N", 0.5004, 0.8371, 0.5967], ["N", 0.5041, 0.3407, 0.5948], ["N", 0.667, 0.6684, 0.5964], ["N", 0.8301, 0.0002, 0.5977], ["N", 0.6686, 0.1704, 0.5951], ["N", 0.8368, 0.5054, 0.596], ["N", 0.9995, 0.8349, 0.5945], ["N", 0.0005, 0.3376, 0.5967], ["Ga", 0.1666, 0.6668, 0.5542], ["Ga", 0.3339, 0.9999, 0.553], ["Ga", 0.1679, 0.1683, 0.5521], ["Ga", 0.3338, 0.5011, 0.5534], ["Ga", 0.4998, 0.8336, 0.554], ["Ga", 0.5017, 0.3353, 0.5528], ["Ga", 0.6672, 0.6667, 0.554], ["Ga", 0.8304, 0.9997, 0.5532], ["Ga", 0.6665, 0.1671, 0.5532], ["Ga", 0.8344, 0.5012, 0.5538], ["Ga", 0.9997, 0.8313, 0.5524], ["Ga", 0.9998, 0.3346, 0.5538], ["N", 0.0, 0.5, 0.5393], ["N", 0.1667, 0.8333, 0.5393], ["N", 0.0, 0.0, 0.5393], ["N", 0.1667, 0.3333, 0.5393], ["N", 0.3333, 0.6667, 0.5393], ["N", 0.3333, 0.1667, 0.5393], ["N", 0.5, 0.5, 0.5393], ["N", 0.6667, 0.8333, 0.5393], ["N", 0.5, 0.0, 0.5393], ["N", 0.6667, 0.3333, 0.5393], ["N", 0.8333, 0.6667, 0.5393], ["N", 0.8333, 0.1667, 0.5393], ["Ga", 0.0, 0.5, 0.4968], ["Ga", 0.1667, 0.8333, 0.4968], ["Ga", 0.0, 0.0, 0.4968], ["Ga", 0.1667, 0.3333, 0.4968], ["Ga", 0.3333, 0.6667, 0.4968], ["Ga", 0.3333, 0.1667, 0.4968], ["Ga", 0.5, 0.5, 0.4968], ["Ga", 0.6667, 0.8333, 0.4968], ["Ga", 0.5, 0.0, 0.4968], ["Ga", 0.6667, 0.3333, 0.4968], ["Ga", 0.8333, 0.6667, 0.4968], ["Ga", 0.8333, 0.1667, 0.4968], ["N", 0.1667, 0.6667, 0.4829], ["N", 0.3333, 1.0, 0.4829], ["N", 0.1667, 0.1667, 0.4829], ["N", 0.3333, 0.5, 0.4829], ["N", 0.5, 0.8333, 0.4829], ["N", 0.5, 0.3333, 0.4829], ["N", 0.6667, 0.6667, 0.4829], ["N", 0.8333, 1.0, 0.4829], ["N", 0.6667, 0.1667, 0.4829], ["N", 0.8333, 0.5, 0.4829], ["N", 0.0, 0.8333, 0.4829], ["N", 1.0, 0.3333, 0.4829], ["Ga", 0.1667, 0.6667, 0.4404], ["Ga", 0.3333, 1.0, 0.4404], ["Ga", 0.1667, 0.1667, 0.4404], ["Ga", 0.3333, 0.5, 0.4404], ["Ga", 0.5, 0.8333, 0.4404], ["Ga", 0.5, 0.3333, 0.4404], ["Ga", 0.6667, 0.6667, 0.4404], ["Ga", 0.8333, 1.0, 0.4404], ["Ga", 0.6667, 0.1667, 0.4404], ["Ga", 0.8333, 0.5, 0.4404], ["Ga", 0.0, 0.8333, 0.4404], ["Ga", 1.0, 0.3333, 0.4404], ["N", 0.0, 0.5, 0.4265], ["N", 0.1667, 0.8333, 0.4265], ["N", 0.0, 0.0, 0.4265], ["N", 0.1667, 0.3333, 0.4265], ["N", 0.3333, 0.6667, 0.4265], ["N", 0.3333, 0.1667, 0.4265], ["N", 0.5, 0.5, 0.4265], ["N", 0.6667, 0.8333, 0.4265], ["N", 0.5, 0.0, 0.4265], ["N", 0.6667, 0.3333, 0.4265], ["N", 0.8333, 0.6667, 0.4265], ["N", 0.8333, 0.1667, 0.4265], ["Ga", 0.0, 0.5, 0.3839], ["Ga", 0.1667, 0.8333, 0.3839], ["Ga", 0.0, 0.0, 0.3839], ["Ga", 0.1667, 0.3333, 0.3839], ["Ga", 0.3333, 0.6667, 0.3839], ["Ga", 0.3333, 0.1667, 0.3839], ["Ga", 0.5, 0.5, 0.3839], ["Ga", 0.6667, 0.8333, 0.3839], ["Ga", 0.5, 0.0, 0.3839], ["Ga", 0.6667, 0.3333, 0.3839], ["Ga", 0.8333, 0.6667, 0.3839], ["Ga", 0.8333, 0.1667, 0.3839], ["N", 0.1667, 0.6667, 0.37], ["N", 0.3333, 1.0, 0.37], ["N", 0.1667, 0.1667, 0.37], ["N", 0.3333, 0.5, 0.37], ["N", 0.5, 0.8333, 0.37], ["N", 0.5, 0.3333, 0.37], ["N", 0.6667, 0.6667, 0.37], ["N", 0.8333, 1.0, 0.37], ["N", 0.6667, 0.1667, 0.37], ["N", 0.8333, 0.5, 0.37], ["N", 0.0, 0.8333, 0.37], ["N", 1.0, 0.3333, 0.37], ["H", 0.3333, 1.0, 0.3479], ["H", 0.1667, 0.1667, 0.3479], ["H", 0.3333, 0.5, 0.3479], ["H", 0.5, 0.8333, 0.3479], ["H", 0.6667, 0.6667, 0.3479], ["H", 0.6667, 0.1667, 0.3479], ["H", 0.8333, 0.5, 0.3479], ["H", 0.0, 0.8333, 0.3479], ["H", 1.0, 0.3333, 0.3479], ["Ga", 0.9987, 0.4948, 0.9985], ["Ga", 0.1684, 0.8318, 0.0014], ["Ga", 0.9995, 0.9988, 0.0012], ["Ga", 0.1618, 0.3284, 0.0011], ["Ga", 0.3322, 0.666, 0.9966], ["Ga", 0.3318, 0.1603, 0.9989], ["Ga", 0.4956, 0.4926, 0.9981], ["Ga", 0.6664, 0.8332, 0.0007], ["Ga", 0.5011, 0.9994, 0.0021], ["Ga", 0.6646, 0.331, 0.0017], ["Ga", 0.8305, 0.6642, 0.9999], ["Ga", 0.8321, 0.1652, 0.0015], ["N", 0.1661, 0.662, 0.0129], ["N", 0.3337, 0.9978, 0.0147], ["N", 0.1684, 0.1646, 0.0139], ["N", 0.3312, 0.4991, 0.012], ["N", 0.4969, 0.8286, 0.0138], ["N", 0.4956, 0.3288, 0.0139], ["N", 0.6615, 0.6628, 0.0131], ["N", 0.8315, 0.9983, 0.0149], ["N", 0.6662, 0.165, 0.0154], ["N", 0.8338, 0.4984, 0.0136], ["N", 0.9997, 0.831, 0.014], ["N", 0.9967, 0.3315, 0.0151], ["Ga", 0.1669, 0.6653, 0.0557], ["Ga", 0.3336, 0.0005, 0.0568], ["Ga", 0.1675, 0.1665, 0.0563], ["Ga", 0.3337, 0.5008, 0.0553], ["Ga", 0.4991, 0.8319, 0.0562], ["Ga", 0.499, 0.3328, 0.0562], ["Ga", 0.6657, 0.6657, 0.0559], ["Ga", 0.833, 0.9999, 0.0568], ["Ga", 0.6669, 0.1666, 0.0571], ["Ga", 0.8342, 0.4999, 0.0561], ["Ga", 0.9998, 0.8328, 0.0564], ["Ga", 0.9994, 0.3336, 0.0568], ["N", 0.0, 0.5, 0.0703], ["N", 0.1667, 0.8333, 0.0703], ["N", 0.0, 0.0, 0.0703], ["N", 0.1667, 0.3333, 0.0703], ["N", 0.3333, 0.6667, 0.0703], ["N", 0.3333, 0.1667, 0.0703], ["N", 0.5, 0.5, 0.0703], ["N", 0.6667, 0.8333, 0.0703], ["N", 0.5, 0.0, 0.0703], ["N", 0.6667, 0.3333, 0.0703], ["N", 0.8333, 0.6667, 0.0703], ["N", 0.8333, 0.1667, 0.0703], ["Ga", 0.0, 0.5, 0.1129], ["Ga", 0.1667, 0.8333, 0.1129], ["Ga", 0.0, 0.0, 0.1129], ["Ga", 0.1667, 0.3333, 0.1129], ["Ga", 0.3333, 0.6667, 0.1129], ["Ga", 0.3333, 0.1667, 0.1129], ["Ga", 0.5, 0.5, 0.1129], ["Ga", 0.6667, 0.8333, 0.1129], ["Ga", 0.5, 0.0, 0.1129], ["Ga", 0.6667, 0.3333, 0.1129], ["Ga", 0.8333, 0.6667, 0.1129], ["Ga", 0.8333, 0.1667, 0.1129], ["N", 0.1667, 0.6667, 0.1268], ["N", 0.3333, 1.0, 0.1268], ["N", 0.1667, 0.1667, 0.1268], ["N", 0.3333, 0.5, 0.1268], ["N", 0.5, 0.8333, 0.1268], ["N", 0.5, 0.3333, 0.1268], ["N", 0.6667, 0.6667, 0.1268], ["N", 0.8333, 1.0, 0.1268], ["N", 0.6667, 0.1667, 0.1268], ["N", 0.8333, 0.5, 0.1268], ["N", 0.0, 0.8333, 0.1268], ["N", 1.0, 0.3333, 0.1268], ["Ga", 0.1667, 0.6667, 0.1693], ["Ga", 0.3333, 1.0, 0.1693], ["Ga", 0.1667, 0.1667, 0.1693], ["Ga", 0.3333, 0.5, 0.1693], ["Ga", 0.5, 0.8333, 0.1693], ["Ga", 0.5, 0.3333, 0.1693], ["Ga", 0.6667, 0.6667, 0.1693], ["Ga", 0.8333, 1.0, 0.1693], ["Ga", 0.6667, 0.1667, 0.1693], ["Ga", 0.8333, 0.5, 0.1693], ["Ga", 0.0, 0.8333, 0.1693], ["Ga", 1.0, 0.3333, 0.1693], ["N", 0.0, 0.5, 0.1832], ["N", 0.1667, 0.8333, 0.1832], ["N", 0.0, 0.0, 0.1832], ["N", 0.1667, 0.3333, 0.1832], ["N", 0.3333, 0.6667, 0.1832], ["N", 0.3333, 0.1667, 0.1832], ["N", 0.5, 0.5, 0.1832], ["N", 0.6667, 0.8333, 0.1832], ["N", 0.5, 0.0, 0.1832], ["N", 0.6667, 0.3333, 0.1832], ["N", 0.8333, 0.6667, 0.1832], ["N", 0.8333, 0.1667, 0.1832], ["Ga", 0.0, 0.5, 0.2257], ["Ga", 0.1667, 0.8333, 0.2257], ["Ga", 0.0, 0.0, 0.2257], ["Ga", 0.1667, 0.3333, 0.2257], ["Ga", 0.3333, 0.6667, 0.2257], ["Ga", 0.3333, 0.1667, 0.2257], ["Ga", 0.5, 0.5, 0.2257], ["Ga", 0.6667, 0.8333, 0.2257], ["Ga", 0.5, 0.0, 0.2257], ["Ga", 0.6667, 0.3333, 0.2257], ["Ga", 0.8333, 0.6667, 0.2257], ["Ga", 0.8333, 0.1667, 0.2257], ["N", 0.1667, 0.6667, 0.2396], ["N", 0.3333, 1.0, 0.2396], ["N", 0.1667, 0.1667, 0.2396], ["N", 0.3333, 0.5, 0.2396], ["N", 0.5, 0.8333, 0.2396], ["N", 0.5, 0.3333, 0.2396], ["N", 0.6667, 0.6667, 0.2396], ["N", 0.8333, 1.0, 0.2396], ["N", 0.6667, 0.1667, 0.2396], ["N", 0.8333, 0.5, 0.2396], ["N", 0.0, 0.8333, 0.2396], ["N", 1.0, 0.3333, 0.2396], ["H", 0.3333, 1.0, 0.2618], ["H", 0.1667, 0.1667, 0.2618], ["H", 0.3333, 0.5, 0.2618], ["H", 0.5, 0.8333, 0.2618], ["H", 0.6667, 0.6667, 0.2618], ["H", 0.6667, 0.1667, 0.2618], ["H", 0.8333, 0.5, 0.2618], ["H", 0.0, 0.8333, 0.2618], ["H", 1.0, 0.3333, 0.2618], ["O", 0.8286, 0.1847, 0.6504], ["O", 0.1094, 0.589, 0.8233], ["O", 0.2397, 0.8254, 0.6998], ["Ti", 0.1576, 0.1402, 0.7303], ["O", 0.8422, 0.6283, 0.8985], ["O", 0.1319, 0.6531, 0.9023], ["Y", 0.3358, 0.0301, 0.6769], ["Ti", 0.8552, 0.0024, 0.9378], ["O", 0.3425, 0.6667, 0.6514], ["Ti", 0.5939, 0.8646, 0.7466], ["Y", 0.9331, 0.21, 0.7581], ["O", 0.8228, 0.6582, 0.9605], ["Ti", 0.284, 0.9702, 0.9336], ["Ti", 0.6549, 0.1904, 0.7334], ["O", 0.3556, 0.6954, 0.9555], ["O", 0.0212, 0.3091, 0.8553], ["O", 0.3736, 0.8701, 0.9126], ["Ti", 0.274, 0.6312, 0.9128], ["Y", 0.3281, 0.9671, 0.774], ["Y", 0.7314, 0.4015, 0.8793], ["O", 0.7997, 0.2712, 0.701], ["O", 0.9763, 0.9332, 0.7971], ["O", 0.2533, 0.4519, 0.8235], ["Ti", 0.0814, 0.0907, 0.8186], ["O", 0.4968, 0.5391, 0.8683], ["Ti", 0.522, 0.721, 0.8685], ["O", 0.2936, 0.1408, 0.7981], ["O", 0.5469, 0.87, 0.7871], ["O", 0.7196, 0.8131, 0.7592], ["O", 0.5969, 0.4229, 0.9116], ["O", 0.6781, 0.3372, 0.6486], ["Y", 0.2488, 0.3741, 0.8732], ["O", 0.0854, 0.2909, 0.7207], ["Ti", 0.3972, 0.1752, 0.8379], ["O", 0.8011, 0.322, 0.7544], ["O", 0.0768, 0.4307, 0.7762], ["O", 0.3113, 0.6265, 0.8726], ["O", 0.5435, 0.1595, 0.6995], ["O", 0.5051, 0.1141, 0.811], ["O", 0.502, 0.2058, 0.7547], ["O", 0.1647, 0.3181, 0.6502], ["O", 0.827, 0.863, 0.9143], ["O", 0.8409, 0.4595, 0.8378], ["O", 0.0049, 0.4883, 0.9579], ["O", 0.4938, 0.1449, 0.9168], ["Y", 0.9954, 0.6736, 0.9338], ["Y", 0.939, 0.831, 0.7527], ["Ti", 0.4432, 0.3059, 0.9325], ["O", 0.5192, 0.4381, 0.795], ["O", 0.3649, 0.0334, 0.8638], ["O", 0.3153, 0.2871, 0.9088], ["Y", 0.9041, 0.8191, 0.8731], ["O", 0.2446, 0.1715, 0.6951], ["Ti", 0.4795, 0.6708, 0.6719], ["O", 0.372, 0.6178, 0.752], ["O", 0.4887, 0.4661, 0.9583], ["O", 0.9751, 0.0, 0.9623], ["O", 0.494, 0.8878, 0.859], ["O", 0.538, 0.3449, 0.8481], ["O", 0.0243, 0.2013, 0.8015], ["O", 0.1093, 0.3055, 0.9631], ["Ti", 0.076, 0.3934, 0.8192], ["Ti", 0.5203, 0.8603, 0.9392], ["O", 0.9659, 0.0224, 0.8497], ["O", 0.288, 0.3103, 0.7511], ["Y", 0.8336, 0.1098, 0.8692], ["O", 0.5068, 0.7169, 0.9104], ["O", 0.9517, 0.16, 0.9134], ["O", 0.7569, 0.6581, 0.8323], ["O", 0.4488, 0.9284, 0.7411], ["Ti", 0.514, 0.0383, 0.8868], ["O", 0.1705, 0.8769, 0.6484], ["Y", 0.9875, 0.5485, 0.7508], ["O", 0.8613, 0.6909, 0.6501], ["Y", 0.6652, 0.6328, 0.9285], ["O", 0.972, 0.0407, 0.7375], ["O", 0.817, 0.3167, 0.9153], ["O", 0.5129, 0.039, 0.6495], ["Y", 0.2363, 0.7825, 0.8594], ["O", 0.7315, 0.0391, 0.8236], ["O", 0.5169, 0.9997, 0.9619], ["Ti", 0.6804, 0.1926, 0.9392], ["O", 0.0143, 0.5127, 0.6525], ["O", 0.9316, 0.6552, 0.7833], ["O", 0.2425, 0.195, 0.8463], ["O", 0.4681, 0.4953, 0.6502], ["O", 0.6607, 0.1688, 0.8672], ["Y", 0.7394, 0.8512, 0.8102], ["O", 0.7129, 0.0565, 0.7419], ["Ti", 0.6721, 0.1974, 0.6678], ["Y", 0.0042, 0.3452, 0.679], ["O", 0.6518, 0.014, 0.9135], ["O", 0.0437, 0.7758, 0.8462], ["O", 0.9445, 0.681, 0.7214], ["O", 0.6682, 0.8517, 0.9596], ["O", 0.6273, 0.7904, 0.6513], ["O", 0.3265, 0.1344, 0.9585], ["Ti", 0.4163, 0.2872, 0.7735], ["O", 0.8208, 0.1655, 0.9605], ["O", 0.5233, 0.6728, 0.8227], ["O", 0.496, 0.7709, 0.7082], ["O", 0.7075, 0.8396, 0.8637], ["O", 0.3589, 0.4742, 0.6981], ["Ti", 0.9513, 0.6216, 0.8218], ["O", 0.3526, 0.2061, 0.6465], ["O", 0.6469, 0.3013, 0.9624], ["O", 0.1582, 0.5511, 0.7148], ["O", 0.1733, 0.4411, 0.9142], ["O", 0.183, 0.8345, 0.9613], ["O", 0.1404, 0.9089, 0.9107], ["Ti", 0.5721, 0.5316, 0.8311], ["Y", 0.3215, 0.6541, 0.796], ["Ti", 0.2575, 0.463, 0.7301], ["O", 0.179, 0.9995, 0.7455], ["Ti", 0.0094, 0.3302, 0.9371], ["O", 0.3341, 0.8465, 0.8144], ["Y", 0.0179, 0.6938, 0.6757], ["Ti", 0.3094, 0.7553, 0.7248], ["O", 0.2103, 0.7362, 0.7596], ["Ti", 0.3194, 0.3295, 0.6675], ["Ti", 0.5424, 0.9792, 0.8207]]}, "structure_after_r2scan": {"lattice_angstrom": [[9.567, 5.524, 0.0], [-9.567, 5.524, 0.0], [0.0, 0.0, 46.022]], "sites_fractional": [["Ga", 0.0018, 0.5049, 0.6118], ["Ga", 0.1699, 0.8412, 0.6097], ["Ga", 0.001, 0.9991, 0.603], ["Ga", 0.1688, 0.3359, 0.609], ["Ga", 0.3337, 0.669, 0.6108], ["Ga", 0.3409, 0.1728, 0.6079], ["Ga", 0.5022, 0.5021, 0.6098], ["Ga", 0.6622, 0.8271, 0.6123], ["Ga", 0.5046, 0.005, 0.6096], ["Ga", 0.6713, 0.338, 0.6092], ["Ga", 0.8358, 0.6689, 0.6122], ["Ga", 0.8348, 0.1706, 0.6101], ["N", 0.1688, 0.6713, 0.5967], ["N", 0.3385, 0.0052, 0.5952], ["N", 0.1685, 0.1684, 0.5954], ["N", 0.3342, 0.5022, 0.5957], ["N", 0.5015, 0.8357, 0.5966], ["N", 0.5063, 0.3399, 0.5949], ["N", 0.6689, 0.6674, 0.5964], ["N", 0.831, 0.9986, 0.5977], ["N", 0.6705, 0.1699, 0.595], ["N", 0.8377, 0.504, 0.596], ["N", 0.0012, 0.8343, 0.5945], ["N", 0.0028, 0.3369, 0.5965], ["Ga", 0.1669, 0.6668, 0.5541], ["Ga", 0.3342, 0.0002, 0.5532], ["Ga", 0.1682, 0.1682, 0.5524], ["Ga", 0.334, 0.501, 0.5535], ["Ga", 0.4999, 0.8335, 0.554], ["Ga", 0.502, 0.3352, 0.553], ["Ga", 0.6674, 0.6666, 0.5541], ["Ga", 0.8306, 0.9993, 0.5534], ["Ga", 0.6667, 0.1672, 0.5532], ["Ga", 0.8343, 0.5008, 0.5539], ["Ga", 0.9997, 0.8312, 0.5526], ["Ga", 0.0002, 0.3346, 0.5538], ["N", 0.0, 0.5, 0.5393], ["N", 0.1667, 0.8333, 0.5393], ["N", 0.0, 0.0, 0.5393], ["N", 0.1667, 0.3333, 0.5393], ["N", 0.3333, 0.6667, 0.5393], ["N", 0.3333, 0.1667, 0.5393], ["N", 0.5, 0.5, 0.5393], ["N", 0.6667, 0.8333, 0.5393], ["N", 0.5, 0.0, 0.5393], ["N", 0.6667, 0.3333, 0.5393], ["N", 0.8333, 0.6667, 0.5393], ["N", 0.8333, 0.1667, 0.5393], ["Ga", 0.0, 0.5, 0.4968], ["Ga", 0.1667, 0.8333, 0.4968], ["Ga", 0.0, 0.0, 0.4968], ["Ga", 0.1667, 0.3333, 0.4968], ["Ga", 0.3333, 0.6667, 0.4968], ["Ga", 0.3333, 0.1667, 0.4968], ["Ga", 0.5, 0.5, 0.4968], ["Ga", 0.6667, 0.8333, 0.4968], ["Ga", 0.5, 0.0, 0.4968], ["Ga", 0.6667, 0.3333, 0.4968], ["Ga", 0.8333, 0.6667, 0.4968], ["Ga", 0.8333, 0.1667, 0.4968], ["N", 0.1667, 0.6667, 0.4829], ["N", 0.3333, 1.0, 0.4829], ["N", 0.1667, 0.1667, 0.4829], ["N", 0.3333, 0.5, 0.4829], ["N", 0.5, 0.8333, 0.4829], ["N", 0.5, 0.3333, 0.4829], ["N", 0.6667, 0.6667, 0.4829], ["N", 0.8333, 1.0, 0.4829], ["N", 0.6667, 0.1667, 0.4829], ["N", 0.8333, 0.5, 0.4829], ["N", 0.0, 0.8333, 0.4829], ["N", 1.0, 0.3333, 0.4829], ["Ga", 0.1667, 0.6667, 0.4404], ["Ga", 0.3333, 1.0, 0.4404], ["Ga", 0.1667, 0.1667, 0.4404], ["Ga", 0.3333, 0.5, 0.4404], ["Ga", 0.5, 0.8333, 0.4404], ["Ga", 0.5, 0.3333, 0.4404], ["Ga", 0.6667, 0.6667, 0.4404], ["Ga", 0.8333, 1.0, 0.4404], ["Ga", 0.6667, 0.1667, 0.4404], ["Ga", 0.8333, 0.5, 0.4404], ["Ga", 0.0, 0.8333, 0.4404], ["Ga", 1.0, 0.3333, 0.4404], ["N", 0.0, 0.5, 0.4265], ["N", 0.1667, 0.8333, 0.4265], ["N", 0.0, 0.0, 0.4265], ["N", 0.1667, 0.3333, 0.4265], ["N", 0.3333, 0.6667, 0.4265], ["N", 0.3333, 0.1667, 0.4265], ["N", 0.5, 0.5, 0.4265], ["N", 0.6667, 0.8333, 0.4265], ["N", 0.5, 0.0, 0.4265], ["N", 0.6667, 0.3333, 0.4265], ["N", 0.8333, 0.6667, 0.4265], ["N", 0.8333, 0.1667, 0.4265], ["Ga", 0.0, 0.5, 0.3839], ["Ga", 0.1667, 0.8333, 0.3839], ["Ga", 0.0, 0.0, 0.3839], ["Ga", 0.1667, 0.3333, 0.3839], ["Ga", 0.3333, 0.6667, 0.3839], ["Ga", 0.3333, 0.1667, 0.3839], ["Ga", 0.5, 0.5, 0.3839], ["Ga", 0.6667, 0.8333, 0.3839], ["Ga", 0.5, 0.0, 0.3839], ["Ga", 0.6667, 0.3333, 0.3839], ["Ga", 0.8333, 0.6667, 0.3839], ["Ga", 0.8333, 0.1667, 0.3839], ["N", 0.1667, 0.6667, 0.37], ["N", 0.3333, 1.0, 0.37], ["N", 0.1667, 0.1667, 0.37], ["N", 0.3333, 0.5, 0.37], ["N", 0.5, 0.8333, 0.37], ["N", 0.5, 0.3333, 0.37], ["N", 0.6667, 0.6667, 0.37], ["N", 0.8333, 1.0, 0.37], ["N", 0.6667, 0.1667, 0.37], ["N", 0.8333, 0.5, 0.37], ["N", 0.0, 0.8333, 0.37], ["N", 1.0, 0.3333, 0.37], ["H", 0.3333, 1.0, 0.3479], ["H", 0.1667, 0.1667, 0.3479], ["H", 0.3333, 0.5, 0.3479], ["H", 0.5, 0.8333, 0.3479], ["H", 0.6667, 0.6667, 0.3479], ["H", 0.6667, 0.1667, 0.3479], ["H", 0.8333, 0.5, 0.3479], ["H", 0.0, 0.8333, 0.3479], ["H", 1.0, 0.3333, 0.3479], ["Ga", 0.9977, 0.4947, 0.9985], ["Ga", 0.1669, 0.8321, 0.001], ["Ga", 0.9979, 0.9984, 0.0006], ["Ga", 0.1601, 0.328, 0.0008], ["Ga", 0.3309, 0.6656, 0.997], ["Ga", 0.3307, 0.16, 0.9986], ["Ga", 0.4936, 0.4923, 0.9982], ["Ga", 0.6652, 0.8326, 0.0005], ["Ga", 0.5, 0.9989, 0.0018], ["Ga", 0.6631, 0.3309, 0.0019], ["Ga", 0.8292, 0.664, 1.0], ["Ga", 0.8309, 0.165, 0.0016], ["N", 0.1652, 0.6629, 0.0128], ["N", 0.3327, 0.9977, 0.0144], ["N", 0.1669, 0.164, 0.0136], ["N", 0.3294, 0.4986, 0.012], ["N", 0.4964, 0.8286, 0.0137], ["N", 0.494, 0.3285, 0.0139], ["N", 0.6603, 0.6625, 0.013], ["N", 0.8304, 0.9979, 0.0146], ["N", 0.6652, 0.1647, 0.0153], ["N", 0.8328, 0.4983, 0.0136], ["N", 0.9986, 0.8311, 0.0138], ["N", 0.9958, 0.3313, 0.015], ["Ga", 0.1668, 0.6656, 0.0557], ["Ga", 0.3334, 0.0003, 0.0566], ["Ga", 0.1672, 0.1665, 0.0561], ["Ga", 0.3332, 0.5006, 0.0554], ["Ga", 0.4991, 0.832, 0.0562], ["Ga", 0.4986, 0.3327, 0.0562], ["Ga", 0.6655, 0.6658, 0.0559], ["Ga", 0.8328, 0.9998, 0.0567], ["Ga", 0.6667, 0.1665, 0.0571], ["Ga", 0.8341, 0.5, 0.0561], ["Ga", 0.9998, 0.833, 0.0562], ["Ga", 0.9993, 0.3336, 0.0567], ["N", 0.0, 0.5, 0.0703], ["N", 0.1667, 0.8333, 0.0703], ["N", 0.0, 0.0, 0.0703], ["N", 0.1667, 0.3333, 0.0703], ["N", 0.3333, 0.6667, 0.0703], ["N", 0.3333, 0.1667, 0.0703], ["N", 0.5, 0.5, 0.0703], ["N", 0.6667, 0.8333, 0.0703], ["N", 0.5, 0.0, 0.0703], ["N", 0.6667, 0.3333, 0.0703], ["N", 0.8333, 0.6667, 0.0703], ["N", 0.8333, 0.1667, 0.0703], ["Ga", 0.0, 0.5, 0.1129], ["Ga", 0.1667, 0.8333, 0.1129], ["Ga", 0.0, 0.0, 0.1129], ["Ga", 0.1667, 0.3333, 0.1129], ["Ga", 0.3333, 0.6667, 0.1129], ["Ga", 0.3333, 0.1667, 0.1129], ["Ga", 0.5, 0.5, 0.1129], ["Ga", 0.6667, 0.8333, 0.1129], ["Ga", 0.5, 0.0, 0.1129], ["Ga", 0.6667, 0.3333, 0.1129], ["Ga", 0.8333, 0.6667, 0.1129], ["Ga", 0.8333, 0.1667, 0.1129], ["N", 0.1667, 0.6667, 0.1268], ["N", 0.3333, 1.0, 0.1268], ["N", 0.1667, 0.1667, 0.1268], ["N", 0.3333, 0.5, 0.1268], ["N", 0.5, 0.8333, 0.1268], ["N", 0.5, 0.3333, 0.1268], ["N", 0.6667, 0.6667, 0.1268], ["N", 0.8333, 1.0, 0.1268], ["N", 0.6667, 0.1667, 0.1268], ["N", 0.8333, 0.5, 0.1268], ["N", 0.0, 0.8333, 0.1268], ["N", 1.0, 0.3333, 0.1268], ["Ga", 0.1667, 0.6667, 0.1693], ["Ga", 0.3333, 1.0, 0.1693], ["Ga", 0.1667, 0.1667, 0.1693], ["Ga", 0.3333, 0.5, 0.1693], ["Ga", 0.5, 0.8333, 0.1693], ["Ga", 0.5, 0.3333, 0.1693], ["Ga", 0.6667, 0.6667, 0.1693], ["Ga", 0.8333, 1.0, 0.1693], ["Ga", 0.6667, 0.1667, 0.1693], ["Ga", 0.8333, 0.5, 0.1693], ["Ga", 0.0, 0.8333, 0.1693], ["Ga", 1.0, 0.3333, 0.1693], ["N", 0.0, 0.5, 0.1832], ["N", 0.1667, 0.8333, 0.1832], ["N", 0.0, 0.0, 0.1832], ["N", 0.1667, 0.3333, 0.1832], ["N", 0.3333, 0.6667, 0.1832], ["N", 0.3333, 0.1667, 0.1832], ["N", 0.5, 0.5, 0.1832], ["N", 0.6667, 0.8333, 0.1832], ["N", 0.5, 0.0, 0.1832], ["N", 0.6667, 0.3333, 0.1832], ["N", 0.8333, 0.6667, 0.1832], ["N", 0.8333, 0.1667, 0.1832], ["Ga", 0.0, 0.5, 0.2257], ["Ga", 0.1667, 0.8333, 0.2257], ["Ga", 0.0, 0.0, 0.2257], ["Ga", 0.1667, 0.3333, 0.2257], ["Ga", 0.3333, 0.6667, 0.2257], ["Ga", 0.3333, 0.1667, 0.2257], ["Ga", 0.5, 0.5, 0.2257], ["Ga", 0.6667, 0.8333, 0.2257], ["Ga", 0.5, 0.0, 0.2257], ["Ga", 0.6667, 0.3333, 0.2257], ["Ga", 0.8333, 0.6667, 0.2257], ["Ga", 0.8333, 0.1667, 0.2257], ["N", 0.1667, 0.6667, 0.2396], ["N", 0.3333, 1.0, 0.2396], ["N", 0.1667, 0.1667, 0.2396], ["N", 0.3333, 0.5, 0.2396], ["N", 0.5, 0.8333, 0.2396], ["N", 0.5, 0.3333, 0.2396], ["N", 0.6667, 0.6667, 0.2396], ["N", 0.8333, 1.0, 0.2396], ["N", 0.6667, 0.1667, 0.2396], ["N", 0.8333, 0.5, 0.2396], ["N", 0.0, 0.8333, 0.2396], ["N", 1.0, 0.3333, 0.2396], ["H", 0.3333, 1.0, 0.2618], ["H", 0.1667, 0.1667, 0.2618], ["H", 0.3333, 0.5, 0.2618], ["H", 0.5, 0.8333, 0.2618], ["H", 0.6667, 0.6667, 0.2618], ["H", 0.6667, 0.1667, 0.2618], ["H", 0.8333, 0.5, 0.2618], ["H", 0.0, 0.8333, 0.2618], ["H", 1.0, 0.3333, 0.2618], ["O", 0.8342, 0.1826, 0.65], ["O", 0.0616, 0.5405, 0.8087], ["O", 0.2406, 0.8256, 0.6994], ["Ti", 0.1611, 0.1322, 0.7289], ["O", 0.8374, 0.626, 0.899], ["O", 0.1284, 0.6487, 0.903], ["Y", 0.3419, 0.0303, 0.6761], ["Ti", 0.853, 0.0012, 0.9373], ["O", 0.3411, 0.6602, 0.6511], ["Ti", 0.5803, 0.8459, 0.7461], ["Y", 0.9334, 0.1961, 0.7528], ["O", 0.822, 0.66, 0.9605], ["Ti", 0.2816, 0.9699, 0.933], ["Ti", 0.6598, 0.1841, 0.7334], ["O", 0.3534, 0.6941, 0.9557], ["O", 0.0126, 0.2968, 0.8542], ["O", 0.3718, 0.8707, 0.9126], ["Ti", 0.27, 0.6244, 0.9128], ["Y", 0.3222, 0.9557, 0.7742], ["Y", 0.7232, 0.3955, 0.881], ["O", 0.8062, 0.2601, 0.7017], ["O", 0.9744, 0.9281, 0.7957], ["O", 0.2416, 0.4458, 0.8238], ["Ti", 0.0755, 0.0839, 0.8169], ["O", 0.4849, 0.5297, 0.8674], ["Ti", 0.5138, 0.7133, 0.8676], ["O", 0.2903, 0.133, 0.7977], ["O", 0.536, 0.8584, 0.7874], ["O", 0.7139, 0.8053, 0.759], ["O", 0.5905, 0.4265, 0.9116], ["O", 0.6834, 0.3313, 0.649], ["Y", 0.2415, 0.3647, 0.8729], ["O", 0.0909, 0.2794, 0.717], ["Ti", 0.3919, 0.1698, 0.8376], ["O", 0.8119, 0.3139, 0.7552], ["O", 0.1192, 0.4235, 0.7655], ["O", 0.3061, 0.6284, 0.8722], ["O", 0.5497, 0.1522, 0.6998], ["O", 0.4946, 0.0998, 0.8112], ["O", 0.507, 0.2027, 0.7551], ["O", 0.1686, 0.3171, 0.6499], ["O", 0.8272, 0.8667, 0.9124], ["O", 0.8291, 0.4567, 0.8398], ["O", 0.003, 0.4873, 0.958], ["O", 0.4989, 0.1486, 0.9166], ["Y", 0.9918, 0.6703, 0.9339], ["Y", 0.9334, 0.8201, 0.7511], ["Ti", 0.4398, 0.308, 0.9329], ["O", 0.5117, 0.4327, 0.7948], ["O", 0.3664, 0.0357, 0.8647], ["O", 0.3105, 0.281, 0.9086], ["Y", 0.8972, 0.8077, 0.8714], ["O", 0.2496, 0.1633, 0.6943], ["Ti", 0.4766, 0.6618, 0.6716], ["O", 0.3838, 0.6275, 0.7508], ["O", 0.4851, 0.4679, 0.9583], ["O", 0.9738, 0.999, 0.9616], ["O", 0.494, 0.8873, 0.86], ["O", 0.5321, 0.3389, 0.8478], ["O", 0.0155, 0.1953, 0.7989], ["O", 0.1093, 0.3054, 0.9627], ["Ti", 0.0621, 0.371, 0.8183], ["Ti", 0.5157, 0.8553, 0.939], ["O", 0.9586, 0.0124, 0.8477], ["O", 0.2897, 0.2989, 0.7502], ["Y", 0.8239, 0.0915, 0.8691], ["O", 0.5017, 0.7131, 0.9101], ["O", 0.9474, 0.1593, 0.913], ["O", 0.7518, 0.6532, 0.8315], ["O", 0.4442, 0.9204, 0.7412], ["Ti", 0.5201, 0.0403, 0.8873], ["O", 0.1746, 0.8749, 0.6482], ["Y", 0.9915, 0.5445, 0.7533], ["O", 0.8662, 0.6895, 0.6501], ["Y", 0.6645, 0.6368, 0.929], ["O", 0.9718, 0.0289, 0.735], ["O", 0.8143, 0.3178, 0.9164], ["O", 0.5192, 0.0356, 0.6493], ["Y", 0.2376, 0.7974, 0.864], ["O", 0.722, 0.0269, 0.8239], ["O", 0.5158, 0.9982, 0.9617], ["Ti", 0.6777, 0.1919, 0.9401], ["O", 0.0169, 0.5116, 0.6518], ["O", 0.9076, 0.6439, 0.7821], ["O", 0.2348, 0.1874, 0.8454], ["O", 0.4706, 0.4929, 0.6499], ["O", 0.6654, 0.1686, 0.8675], ["Y", 0.7323, 0.8436, 0.8089], ["O", 0.7063, 0.0442, 0.7417], ["Ti", 0.6779, 0.1911, 0.6679], ["Y", 0.0116, 0.3455, 0.678], ["O", 0.6508, 0.0121, 0.9136], ["O", 0.0393, 0.7575, 0.8451], ["O", 0.95, 0.6706, 0.7219], ["O", 0.6658, 0.8476, 0.9591], ["O", 0.6255, 0.7836, 0.6511], ["O", 0.3275, 0.1345, 0.9582], ["Ti", 0.4149, 0.2783, 0.7732], ["O", 0.8195, 0.1646, 0.9607], ["O", 0.5151, 0.6652, 0.8228], ["O", 0.4954, 0.77, 0.7071], ["O", 0.7008, 0.8291, 0.863], ["O", 0.3574, 0.4694, 0.6979], ["Ti", 0.9339, 0.6079, 0.8203], ["O", 0.3605, 0.2075, 0.6469], ["O", 0.6438, 0.302, 0.9626], ["O", 0.1582, 0.5487, 0.7136], ["O", 0.1679, 0.4356, 0.9132], ["O", 0.1781, 0.836, 0.9606], ["O", 0.1431, 0.904, 0.9082], ["Ti", 0.5656, 0.5248, 0.8307], ["Y", 0.3109, 0.6422, 0.7948], ["Ti", 0.2421, 0.4576, 0.7335], ["O", 0.1795, 0.991, 0.7452], ["Ti", 0.0056, 0.3275, 0.9373], ["O", 0.3203, 0.8272, 0.8167], ["Y", 0.0219, 0.6902, 0.6758], ["Ti", 0.3089, 0.7522, 0.7235], ["O", 0.2089, 0.7301, 0.7597], ["Ti", 0.3231, 0.3329, 0.6688], ["Ti", 0.532, 0.9648, 0.8208]]}, "definitions": "The barrier for holes is the channel's valence edge less the insulator's, and that for electrons is the insulator's conduction edge less the channel's. By our own rule, the glass's valence edge passes over one filled level for every 20 anions, which in oxides usually puts it 0.2 to 0.7 eV under the highest, and with nitrogen can put it further. Its conduction edge passes over up to as many empty levels that are spread over fewer than ten atoms.", "run_times": ["r²SCAN and HSE06 on the channel's crystal (4 atoms): 11 s on 16 vCPUs (Intel Xeon).", "melt, quench and vibrations of the glass with PET-MAD, 6 runs (98 atoms): 1,936 to 2,183 s each on 4 vCPUs (AMD EPYC).", "r²SCAN relaxation of the glass in the DFT code, 6 runs (98 atoms): 217 to 572 s each on 16 vCPUs (AMD EPYC, Intel Xeon).", "levels of the glass in the DFT code, once with HSE06 and twice with dielectric-dependent PBE0, 6 runs (98 atoms): 278 to 451 s each on 16 vCPUs (AMD EPYC).", "melt and quench of the insulator on the channel with PET-MAD, 10 runs (289 atoms): 900 to 3,690 s each on 16 vCPUs (AMD EPYC, Intel Xeon).", "r²SCAN relaxation of the stack in the DFT code, 10 runs (379 atoms): 328 to 873 s each on 16 vCPUs (AMD EPYC, Intel Xeon)."]}